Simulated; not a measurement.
{"formula": "KHgRuBr6", "space_group": "P312", "property": "magnetic ground state among collinear orders", "method": {"name": "r²SCAN+rVV10", "program": "dft", "known_error": "On insulators without a U in our tests, it told rightly whether a magnet has a net moment or is an antiferromagnet in 124 of 135, missed measured ordered moments by 0.4 μB on average, and gave an order to 9 of 22 that really have none. Its competing phases and elements may have used any of our builds. Put on one zero, their energies agreed within 0.13 meV per atom in nine of ten, but about one magnetic run in fifty ended in another state."}, "notes": ["The moments are spins alone, and a site's is that within a sphere whose radius is about 0.4 of its atom's shortest bond. That holds only a third to three quarters of a 4d or 5d ion's spin.", "The values with spin–orbit coupling rest on a further run, with no atom moved and the spins started along c. All the others leave it out.", "Without a U, the gap in r²SCAN+rVV10 of a compound with moments on an open d shell can be several times too narrow.", "The magnetic orders were compared without spin–orbit coupling, which is strong on Ru, and can change which is lowest."], "caution": "Some of these results are doubtful; see the notes after them.", "values": {"magnetic_order": "antiferromagnetic", "kind_of_order_is_decided_in_this_method": true, "net_moment_μB_per_formula_unit": 0.0, "site_moments_μB": {"Ru": [0.75, -0.75]}, "with_spin_orbit": {"sizes_of_spin_moments_μB": {"Ru": 0.73}}, "without_it_on_the_same_k_points": {"sizes_of_spin_moments_μB": {"Ru": 0.75}}, "list_of_orders": [{"order": "the ground state's order (spins opposed in all of the Ru–Ru pairs at 6.81 Å and 2/3 at 6.98 Å)", "energy_meV_per_magnetic_atom": -3.4}, {"order": "spins opposed in all of the Ru–Ru pairs at 6.81 Å and none at 6.98 Å", "energy_meV_per_magnetic_atom": -1.8}, {"order": "spins opposed in none of the Ru–Ru pairs at 6.81 Å and 2/3 at 6.98 Å", "energy_meV_per_magnetic_atom": -1.5}, {"order": "parallel spins", "energy_meV_per_magnetic_atom": 0}]}, "structure": {"cell": {"a": 6.978, "c": 6.809}, "sites": [["K", "1a", 0, 0, 0], ["Hg", "1d", "1/3", "2/3", 0.5], ["Ru", "1f", "2/3", "1/3", 0.5], ["Br", "6l", 0.3782, 0.0344, 0.2881]], "relaxed_in": "r²SCAN+rVV10", "starting_structure": "a calculated one from the Alexandria database"}, "ground_state": {"method": "r²SCAN+rVV10", "program": "dft", "energy_above_hull_meV_per_atom": 54}, "notes_on_the_results": {"notes": ["By their coarse meshes of k-points, the list's energies can be several meV off.", "Spins are opposed in all of the Ru–Ru pairs at 6.81 Å and in 2/3 at 6.98 Å. The spins form alternating (101) layers, 4.5 Å apart. With its spins parallel, the net moment is 1.00 μB per formula unit, which counts the spin outside the spheres too.", "This is the lowest state found from five collinear starts. The list's distances and energies, per Ru, are from rougher runs with fewer k-points, on the structure relaxed from parallel spins. With the full k-points, and relaxed only where that promised a gain, this state lies 3.3 meV per Ru below parallel spins. Relaxing this order promised next to no gain, so its structure is the one to which the parallel start relaxed. The list leaves out the state without moments, which lies at +217. In the list, the states at −1.8 and 0 are metals."]}}